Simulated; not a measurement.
{"formula": "Ag2GeTe2S", "space_group": "Cmc2_1", "property": "band gap under pressure", "method": {"name": "r²SCAN+rVV10, from cells of slightly less and more volume with the shape and atoms relaxed, at 0 K", "program": "dft", "known_error": "In our tests of r²SCAN on nine mostly stiff crystals without moments, the gap's dE/d ln V was on average 1.0 eV from the measured one and its dE/dP 7 meV per GPa, though a soft crystal's error per GPa can be many times that."}, "notes": ["The slopes leave out spin–orbit coupling, which can change them.", "The remaining notes are on the crystal's structure and ground state.", "r²SCAN+rVV10 puts Cu's and Ag's filled d levels too high, so such a compound's gap is typically 0.6 to 1.1 eV too narrow, and can close."], "values": {"gap_slope_with_pressure_meV_per_GPa": 42.9, "gap_slope_with_log_volume_eV": -2.08, "least_direct_gap_slope_with_log_volume_eV": -2.4, "hydrostatic_bulk_modulus_GPa": 48.7}, "structure": {"cell": {"a": 13.102, "b": 7.352, "c": 6.824}, "sites": [["Ag", "8b", 0.1386, 0.1679, 0], ["Ge", "4a", 0, 0.355, 0.4977], ["Te", "8b", 0.1633, 0.1932, 0.3988], ["S", "4a", 0, 0.3616, 0.8517]], "relaxed_in": "r²SCAN+rVV10", "starting_structure": "a calculated one from the Alexandria database"}, "ground_state": {"method": "r²SCAN+rVV10", "program": "dft", "energy_above_hull_meV_per_atom": 59, "band_gap_eV": 0.24, "band_gap_with_spin_orbit_eV": 0.21, "magnetic_order": "none"}, "notes_on_the_results": {"notes": ["With 1% less and more volume (steps of 0.01 in ln V), and the shape and atoms relaxed, the pressure changes by +0.50 and −0.48 GPa, which is a bulk modulus of 48.7 GPa. Each 1% of volume changes a by 0.42%, b by 0.28% and c by 0.30%.", "The r²SCAN+rVV10 gap changes by +22 meV when squeezed and by −20 meV when stretched, so dE/d ln V is −2.08 eV and dE/dP is 42.9 meV per GPa.", "The least direct gap changes by +25 meV when squeezed and by −23 meV when stretched, so its dE/d ln V is −2.40 eV and its dE/dP is 49.3 meV per GPa."]}, "run_times": {"this_property": ["r²SCAN+rVV10 relaxation in a fixed cell, 8 runs (12 atoms, 120 k-points): from 11 s (1 step) to 53 s (5 steps) on 16 vCPUs (AMD EPYC), summing to 3.9 min.", "r²SCAN+rVV10 single point with band energies, 3 runs (12 atoms, 72 k-points): from 18 s (bands at 83 k-points) to 21 s (bands at 87 k-points) on 16 vCPUs (AMD EPYC), summing to 58 s.", "Together these used 78 vCPU-minutes."]}}